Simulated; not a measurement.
{"formula": "Tb5V2O12", "space_group": "P-1", "property": "magnetic ground state among collinear orders", "method": {"name": "r²SCAN+U (U = 1 eV on V)", "program": "our DFT code", "known_error": "On oxides and halides with a U in our tests, it told rightly whether a magnet has a net moment or is an antiferromagnet in 158 of 184, missed measured ordered moments by 0.3 μB on average, and gave an order to 10 of 11 that really have none. Its competing phases and elements may have used any of our builds. Put on one zero, their energies agreed within 0.13 meV per atom in nine of ten, but about one magnetic run in fifty ended in another state."}, "notes": ["The moments are spins alone, and a site's is that within a sphere whose radius is about 0.4 of its atom's shortest bond.", "Tb is calculated as trivalent, with its 4f electrons held in the core, so their moment and levels are left out. Its PAW file is pslibrary's, regenerated with an added f projector that was set by agreement with VASP.", "Tb's filled 4f level can really lie above the anions' bands, and narrow the gap greatly.", "A U can give moments to a compound with one d electron that really has none, as it does the metal SrVO₃, and VO₂, whose ions really pair."], "caution": "Some of these results are doubtful; see the notes after them.", "structure": {"cell": {"a": 5.781, "b": 6.727, "c": 7.304, "alpha": 105.62, "beta": 90.28, "gamma": 115.29}, "sites": [["Tb", "1a", 0, 0, 0], ["Tb", "2i", 0.3069, 0.6183, 0.6685], ["Tb", "2i", 0.3084, 0.6131, 0.1419], ["V", "2i", 0.2327, 0.0003, 0.4771], ["O", "2i", 0.0036, 0.0022, 0.684], ["O", "2i", 0.0948, 0.6904, 0.9212], ["O", "2i", 0.102, 0.6868, 0.4254], ["O", "2i", 0.4049, 0.3073, 0.0764], ["O", "2i", 0.4149, 0.3147, 0.5799], ["O", "2i", 0.4846, 0.0004, 0.319]], "relaxed_in": "r²SCAN+U (U = 1 eV on V)", "starting_structure": "a calculated one from the Alexandria database"}, "values": {"magnetic_order_without_4f_moments": "antiferromagnetic", "kind_of_order_is_decided_in_this_method": true, "net_moment_without_4f_moments_μB_per_formula_unit": 0.0, "site_moments_without_4f_moments_μB": {"V": [0.4, -0.4]}, "list_of_orders": [{"order": "spins opposed in none of the V–V pairs at 2.67 Å, none at 3.09 Å, none at 6.09 Å and all at 7.31 Å", "energy_meV_per_magnetic_atom": -1.0}, {"order": "spins opposed in none of the V–V pairs at 2.67 Å, none at 3.09 Å, all at 6.09 Å and all at 7.31 Å", "energy_meV_per_magnetic_atom": -1.0}, {"order": "parallel spins", "energy_meV_per_magnetic_atom": 0}, {"order": "spins opposed in none of the V–V pairs at 2.67 Å, none at 3.09 Å, all at 6.09 Å and none at 7.31 Å", "energy_meV_per_magnetic_atom": 0.0}, {"order": "the ground state's order (spins opposed in none of the V–V pairs at 2.67 Å, all at 3.09 Å, half at 6.09 Å and all at 7.31 Å)", "energy_meV_per_magnetic_atom": 0.9}, {"order": "spins opposed in all of the V–V pairs at 2.67 Å, none at 3.09 Å, half at 6.09 Å and all at 7.31 Å", "energy_meV_per_magnetic_atom": 152}]}, "ground_state": {"method": "r²SCAN+U", "program": "our DFT code", "energy_above_hull_meV_per_atom": 9}, "notes_on_the_results": {"notes": ["By their coarse meshes of k-points, the list's energies can be several meV off.", "The crystal's relaxation began in space group C2/m with 19 atoms in the primitive cell, and didn't keep that symmetry.", "Spins are parallel out to 2.71 Å, and opposed in all of the V–V pairs at 3.11 Å. The spins form (−1 1 1) layers 2.0 Å apart, two up and two down.", "This is the lowest state found from 14 collinear starts. The list's distances and energies, per V, are from rougher runs with fewer k-points, on the structure to which parallel spins first relaxed. With the two compared states relaxed and with the full k-points, this state lies 4.9 meV per V below parallel spins. The order that is lowest in the list ends 22 meV per V above this one. It seems to lack the change of structure that this one has. So that difference may be no coupling of the spins, and the pattern of the opposed spins is in doubt. The list leaves out further states, from +1.9 up. In the list, the state at +152 is a metal.", "Parallel spins gain 17.6 meV per V by a distortion that changes the crystal's symmetry, to which an opposed order led, and the comparison allows for that."]}}